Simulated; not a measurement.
{"formula": "W2Ga2Al7", "space_group": "C2/m", "property": "relaxed structure and formation energy", "method": {"name": "r²SCAN", "program": "our DFT code", "known_error": "On alloys and other crystals with few anions or none in our tests, it missed measured formation enthalpies by 0.05 eV per atom and volumes by 1.5% on average. Its competing phases and elements may have used any of our builds. Put on one zero, their energies agreed within 0.13 meV per atom in nine of ten, but about one magnetic run in fifty ended in another state."}, "notes": ["A learned potential took the relaxation's first steps, and DFT finished it. No distortion of lower symmetry was looked for, except any that an order of spins or orbitals brings, so the crystal may be unstable against one.", "The values with spin–orbit coupling rest on a further run, with no atom moved. All the others leave it out. In our tests on six compounds, our DFT code and VASP differed by 0.01 eV per atom on average in the coupling's effect on the formation energy.", "The hull is built from a list of measured and predicted phases of these elements, in the same method. Most of those were relaxed by a learned potential and then loosely by DFT, which in a few left the potential's cell as it was.", "In our tests the cohesive energies of 22 transition metals missed by 0.4 eV per atom on average, and a compound carries its elements' errors in proportion.", "The states at the Fermi level are averaged over about 0.1 eV.", "A label such as Al1 counts that element's sites, in the structure's order.", "The formation energy is relative to bcc W, α-Ga and fcc Al.", "Our list of phases has no other structure of this formula, so none was compared."], "values": {"formation_energy_eV_per_atom": -0.057, "energy_above_hull_meV_per_atom": 104, "cohesive_energy_eV_per_atom": 4.31, "band_gap_eV": 0.0, "states_at_fermi_level_per_eV_per_atom": 0.28, "unenhanced_sommerfeld_coefficient_mJ_per_K2_per_mol_of_atoms": 0.67, "density_g_per_cm3": 6.56, "volume_Å3_per_atom": 16.01, "magnetic_order": "none", "formation_energy_with_spin_orbit_eV_per_atom": -0.045, "band_gap_with_spin_orbit_eV": 0.0, "states_at_fermi_level_with_spin_orbit_per_eV_per_atom": 0.28, "dimensions_of_bonding": 3, "is_polar": false, "nearest_neighbours_Å": {"Ga–Al": 2.58, "W–Al": 2.59}, "neighbours": {"W": "9 Al at 2.59 to 2.85 Å, 2 Ga at 2.67 Å and 1 W at 3.46 Å", "Ga": "8 Al at 2.58 to 3.00 Å and 2 W at 2.67 Å", "Al1": "2 W at 2.59 Å and 10 Al (4 at 2.83, 2 at 3.00 and 4 at 3.16 Å) [distorted icosahedron]", "Al2": "2 W at 2.61 and 2.85 Å, 4 Ga (2 at 2.63 and 2 at 2.78 Å) and 4 Al (2 at 2.71, 1 at 3.00 and 1 at 3.04 Å)", "Al3": "2 Ga at 2.58 and 3.00 Å, 7 Al at 2.65 to 3.24 Å and 3 W (1 at 2.72, 1 at 2.74 and 1 at 2.81 Å)"}, "shortest_distances_of_other_pairs_Å": {"Ga–Ga": 3.53}, "lowest_mixture_of_other_formulas": [{"formula": "WAl5", "space_group": "P6_322", "share_of_atoms": 0.682, "formation_energy_eV_per_atom": -0.18, "structure_is_from": "the Materials Project"}, {"formula": "WGa4", "space_group": "Im-3m", "share_of_atoms": 0.227, "formation_energy_eV_per_atom": -0.091, "structure_is_by_analogy": true}, {"formula": "WAl3", "space_group": "C2/m", "share_of_atoms": 0.091, "formation_energy_eV_per_atom": -0.199, "structure_is_by_analogy": true}], "energy_above_that_mixture_meV_per_atom": 104}, "structure": {"cell": {"a": 7.051, "b": 8.144, "c": 6.551, "beta": 110.55}, "sites": [["W", "4i", 0.3895, 0, 0.6979], ["Ga", "4g", 0, 0.2641, 0], ["Al", "2c", 0, 0, 0.5], ["Al", "4i", 0.2107, 0, 0.9859], ["Al", "8j", 0.1906, 0.3038, 0.6588]], "relaxed_in": "r²SCAN", "before_relaxation": {"source": "a calculated one from the Alexandria database", "space_group": "C2/m", "cell": {"a": 7.109, "b": 8.206, "c": 6.58, "beta": 110.38}, "sites": [["W", "4i", 0.389, 0, 0.6971], ["Ga", "4g", 0, 0.2636, 0], ["Al", "2c", 0, 0, 0.5], ["Al", "4i", 0.2091, 0, 0.9847], ["Al", "8j", 0.191, 0.3048, 0.6591]]}}, "notes_on_the_results": {"notes": ["No lower state came from starting with parallel or opposed spins."]}, "run_times": {"relaxation_and_ground_state": ["The learned potential PET-MAD, first guess at the structure, which DFT may not use (11 atoms): 11 s on 4 vCPUs (AMD EPYC).", "Our DFT code, r²SCAN single point, 4 runs (11 atoms): from 15 s (200 k-points, light settings) to 17 s (250 k-points, light settings) on 4 vCPUs (Intel Xeon), summing to 64 s.", "Our DFT code, r²SCAN single point, 8 runs: from 7 s (11 atoms, 245 k-points, spin-polarised, light settings) to 25 s (22 atoms, 5×5×5 k-mesh, spin-polarised, light settings) on 16 vCPUs, summing to 97 s.", "Our DFT code, r²SCAN relaxation (11 atoms, 245 k-points, 7 steps): 19 s on 16 vCPUs (Intel Xeon).", "Our DFT code, r²SCAN single point with band energies (11 atoms, 294 k-points, bands at 347 k-points): 16 s on 16 vCPUs (Intel Xeon).", "Our DFT code, r²SCAN single point with density of states (11 atoms, 96 k-points, 768-point k-mesh for the density of states): 7 s on 16 vCPUs (Intel Xeon).", "Our DFT code, r²SCAN+SOC single point with density of states (11 atoms, 96 k-points, 768-point k-mesh for the density of states): 14 s on 16 vCPUs (AMD EPYC).", "Together these used 46 vCPU-minutes."]}}